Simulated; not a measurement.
{"formula": "Cu6TaO8", "space_group": "F222", "property": "orbital make-up of the electronic states", "method": {"name": "r²SCAN+U (U = 3 eV on Cu), with Löwdin's projections of the states", "program": "our DFT code", "known_error": "In our tests on eleven compounds of Cr to Ni, VASP's U, which acts on other orbitals than our DFT code's, gave the d states 1 to 9 points more of the valence edge, in one made the lowest empty state another band's, and moved the d states' centre up by up to 0.4 eV and the anion's p down by up to 0.6 in the five where those were compared, while another choice of orbitals often changes a share by 10 to 60% of itself."}, "notes": ["Our DFT code projects the states on free atoms' orbitals, made orthogonal by Löwdin's method, and our own script averages over energy, so counts and shares are approximate.", "A shell's centre is the mean energy of the middle 80% of its filled states, over all its element's atoms, and its marks are the means around their 10% and 90% points. Its count includes its share of the bonds, so a formally empty shell has one too.", "What a shell has below the lowest energy that is counted, as in the 2s bands of N, O and F, is left out, so its count can be short.", "Energies are from the Fermi level, and states are counted down to −12 eV. A shell may have gaps between its marks, so its centre is a mean and needn't be a level. Weight in a distant band can pull a mark far out, and the centre too.", "The U lowers the filled states of the shell that it acts on and raises the empty ones, so these figures depend on its size.", "Densities of states are of both spins, and are converged to about 5%, except beside narrow peaks and in dips. Those at the Fermi level are averaged over about 0.1 eV, so beside a steep edge they take in its tail.", "The rest of the states lies in shells that aren't named, such as most elements' outer s, or in no orbital, as between the atoms. Most metals' empty p shells aren't projected on, so their neighbours' counts and shares take in part of that weight.", "These states are calculated without spin–orbit coupling, which would split Ta 5d.", "The remaining notes are on the crystal's structure and ground state.", "r²SCAN+U can choose the wrong magnetic order, or give one to a crystal that really has none."], "caution": "The crystal's structure or ground state is in some doubt; see the notes after the results.", "values": {"filled_shells": {"Cu 3d": {"electrons_per_atom": 9.3, "centre_eV": -4.62, "lower_mark_eV": -7.0, "upper_mark_eV": -2.9}, "Ta 5d": {"electrons_per_atom": 2.2, "centre_eV": -6.33, "lower_mark_eV": -8.2, "upper_mark_eV": -3.3}, "O 2p": {"electrons_per_atom": 5.1, "centre_eV": -5.24, "lower_mark_eV": -7.9, "upper_mark_eV": -2.4}}, "states_at_the_fermi_level_per_eV_per_atom": 0.054, "mean_states_per_eV_per_atom_in_ranges_from_the_fermi_level": {"−1.5 to 0 eV": 0.13, "−0.3 to 0 eV": 0.13, "0 to 0.3 eV": 0.15, "0 to 1.5 eV": 0.32}, "shares_at_the_fermi_level_percent": {"Cu 3d": 64, "O 2p": 24, "Ta 5d": 2, "the rest": 11}, "states_at_the_fermi_level_per_eV_per_atom_of_its_element": {"Cu 3d": 0.086, "Ta 5d": 0.013, "O 2p": 0.024}}, "structure": {"cell": {"a": 8.992, "b": 9.188, "c": 9.224}, "sites": [["Cu", "8e", 0.2799, 0, 0], ["Cu", "8f", 0, 0.2485, 0], ["Cu", "8g", 0, 0, 0.2244], ["Ta", "4c", 0.25, 0.25, 0.25], ["O", "16k", 0.0959, 0.119, 0.3651], ["O", "16k", 0.1315, 0.1151, 0.1008]], "relaxed_in": "r²SCAN+U (U = 3 eV on Cu)", "starting_structure": "a calculated one from the Alexandria database"}, "ground_state": {"method": "r²SCAN+U", "program": "our DFT code", "energy_above_hull_meV_per_atom": 136, "magnetic_order": "ferrimagnetic", "kind_of_order_is_decided_in_this_method": false}, "notes_on_the_results": {"notes": ["Within 1.5 eV of the Fermi level the density of states, per eV and atom and averaged over about 0.1 eV, is highest (0.49) at +0.40 eV. It stays above half of that from +0.23 to +1.03 eV. Unaveraged, it is under 0.002, as in a gap or a very light band, from about −0.68 to −0.43 eV.", "The remaining notes are on the crystal's structure and ground state.", "The crystal's relaxation began in space group Fm-3m with 15 atoms in the primitive cell, and didn't keep that symmetry.", "The magnetic order is undecided, since the lowest states are too close to rank with confidence.", "The electrons with a U may settle in several states, and this is the lowest that a search found in this cell.", "The crystal comes out as a metal with its U, which suits insulators: a U favours moments, and an order of charges or orbitals that would open a gap can be missed."]}, "run_times": {"this_property": ["Our DFT code, r²SCAN+U single point with density of states (15 atoms, 8×8×8 k-mesh, 14×14×14 k-mesh for the density of states, spin-polarised): 3.5 min on 16 vCPUs (AMD EPYC)."]}}